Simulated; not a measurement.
{"formula": "La3Fe2O10", "space_group": "C2/m", "property": "lattice thermal conductivity", "of": {"temperature_K": 600}, "method": {"name": "the phonons' Boltzmann equation with three-phonon, four-phonon and isotope scattering but none by electrons or spins, and wave-like tunnelling between branches, on forces from r²SCAN+U", "program": "The DFT code, phono3py 4.13 and FourPhonon 1.3, with our own scripts for the force constants", "known_error": "Our test against measurement left out runs that failed such a check."}, "notes": ["The crystal is taken as perfectly ordered, and any mixing of its elements on one kind of site, as in a solid solution, would usually lower the conductivity, and greatly if their masses differ widely.", "The forces are those of the ferromagnetic state that was calculated, at 0 K. Heat that the spins carry is left out, and so is their scattering of phonons. That scattering would lower the lattice's part, above all where the spins are disordered. In r²SCAN+U the crystal has no gap, or one of under 0.1 eV. Heat that electrons carry, which is most of a good metal's, is left out, and so is their scattering of phonons. In our test, InAs, InSb and black phosphorus, whose calculated gaps are under 0.1 eV, came within 13% of their measured conductivities. Cu, TiC and θ-TaN came within 15% of the lattice's part in published calculations that have that scattering, but W was 4 times as high. Al was about 2 to 3.5 times as high as published even without it. TiN, HfN, TaC and NbC, which were checked for their high values, were 4 to 9 times as high as published lattice parts.", "An element's sites are numbered in the order in which the structure lists them.", "The supercells' electrons are smeared by 0.2 eV, which weakens any anomaly that comes from the Fermi surface.", "Wavevectors q are in the reciprocal axes of the conventional cell.", "The remaining notes are on the crystal's structure and ground state.", "r²SCAN+U can choose the wrong magnetic order, or give one to a crystal that really has none."], "caution": "Some of these results are doubtful; see the notes after them.", "values": {"conductivity_W_per_m_K": null}, "structure": {"cell": {"a": 7.715, "b": 7.734, "c": 7.117, "beta": 114.9}, "sites": [["La", "2a", 0, 0, 0], ["La", "4h", 0, 0.2504, 0.5], ["Fe", "4i", 0.3525, 0, 0.8027], ["O", "4i", 0.0954, 0, 0.7213], ["O", "4i", 0.3212, 0, 0.5332], ["O", "4i", 0.3796, 0, 0.0768], ["O", "8j", 0.1505, 0.2623, 0.224]], "relaxed_in": "r²SCAN+U (U = 2.5 eV on Fe)", "starting_structure": "a guess, made by putting other elements into another crystal's structure, and relaxing or resizing it with learned potentials"}, "ground_state": {"method": "r²SCAN+U", "program": "dft", "energy_above_hull_meV_per_atom": 134, "magnetic_order": "ferromagnetic"}, "notes_on_the_results": {"notes": ["The conductivity isn't settled, since the fitted force constants miss the cubic forces by 25.7%, where the limit is 25%. That is a failure of the fit, which in a magnet or a metal can come of the electrons changing their state as the atoms move.", "Its phonons' widths are on average 8.5% of their frequencies, where we trust this perturbation theory only up to 8%. The solution itself came to 1.24 W/(m K), as a mean over directions. That and the figures below may be far off, and count as no values. In our tests, crystals that were too anharmonic mostly came out at 0.4 to 0.9 times their measured conductivities, but CuI at 4 times. The force constants were fitted to the forces in 92 randomly displaced supercells, without the long-range forces of Born charges, which need a gap.", "By direction, the solution came to 1.22 W/(m K) along a, 1.33 along b and 1.10 along c, and its principal values are 1.08, 1.32 and 1.33. The lowest lies 15° from c.", "The heat capacity is 3.03 MJ/(m³ K). In displacements as large as classical thermal motion's, the cubic forces are 27% of the harmonic ones. The strongest bonds set that figure, which says little of a loosely held atom. Over all the modes, most of which carry little heat, the phonons' widths are on average 8.5% of their frequencies. Four-phonon collisions make 10% of the scattering of those that carry the heat.", "Half of the heat is carried by phonons below 48 cm⁻¹, and nine tenths below 339, in a spectrum that reaches 657. Half is carried by free paths of over 7.3 nm, in modes that hold 0.50% of the heat capacity. Half is carried by phonons that are faster than 2.5 km/s, and half by those that live longer than 2.8 ps. These medians follow whichever modes still carry the heat, so more scattering can raise them.", "By frequency, in steps of 100 cm⁻¹ from zero, the shares of the heat are 78, 9, 3, 1, 3 and 4%, with 2% above 600. By branch, counted from the lowest at each wavevector, the first 6 carry 22, 28, 22, 3, 1 and 2%, and the other 39 together 22%.", "These are the 8 modes with the largest shares of the heat on this mesh of 686 wavevectors, each with its number of equivalent wavevectors, its frequency, speed and lifetime, and their joint share: branch 3 at q = (0, 1/7, 0), ×2, 38 cm⁻¹, 5.8 km/s, 9.6 ps, 4.3%; branch 3 at q = (0, 0, 1/7), ×2, 34 cm⁻¹, 4.5 km/s, 11 ps, 3.4%; branch 3 at q = (1/7, 0, 0), ×2, 37 cm⁻¹, 5.0 km/s, 8.6 ps, 3.0%; branch 2 at q = (1/7, 0, 0), ×2, 21 cm⁻¹, 4.5 km/s, 10 ps, 3.0%; branch 2 at q = (1/7, 1/7, 0), ×4, 30 cm⁻¹, 3.2 km/s, 11 ps, 2.6%; branch 3 at q = (1/7, 1/7, 0), ×4, 50 cm⁻¹, 4.4 km/s, 4.7 ps, 2.2%; branch 2 at q = (0, 1/7, 0), ×2, 18 cm⁻¹, 2.9 km/s, 20 ps, 2.1%; branch 3 at q = (0, 1/7, 1/7), ×4, 50 cm⁻¹, 4.6 km/s, 4.1 ps, 2.1%. The modes nearest Γ also stand for the longer waves that the mesh misses, so their shares, and those of the lowest frequencies, depend on the mesh.", "It would be 7% higher without four-phonon scattering, the same with one isotope of each element, and the same by relaxation times, which treat every collision as resisting the flow. Tunnelling between modes gives 36% of it, or 0.44 W/(m K), which is left out of the shares of the heat above. Our own correction for the longest sound waves, which phono3py's mesh samples poorly, gives 10% of the conductivity. In grains of 100 nm, whose walls scatter every phonon, it is 1.13 W/(m K), or 91% as much. That includes 0.45 W/(m K) of tunnelling, which was calculated again with the walls' scattering added to the modes' widths. Of the heat in those grains, tunnelling aside, half is carried below 51 cm⁻¹ and nine tenths below 421, and the lowest three branches carry 67%. With tunnelling, the conductivity within such a grain is 1.10 W/(m K) along a, 1.22 along b and 1.01 along c. Tunnelling isn't calculated again for the mean values without four-phonon scattering and with one isotope of each element, but is held at 0.44 W/(m K).", "By the fitted force constants, the lowest optical mode at Γ is 74 cm⁻¹, with 91% of its kinetic energy on La (77% on La1 and 14% on La2); and the lowest mode of the waves that double the cell, at the zone-boundary point q = (1, 0, 0), is 39 cm⁻¹, with 81% of its kinetic energy on La (56% on La1 and 24% on La2) and 11% on O. Under 40 cm⁻¹ the fit can be off by tens of cm⁻¹, and can hide a weak instability. A mode can be low because its atoms are heavy, so these shares needn't show which atom is held most loosely.", "At 600 K its phonons are strongly damped. Heat then also shifts their frequencies, which is left out, and can change the value by a third or more.", "A separate calculation of its harmonic spectrum, by frozen waves, found no imaginary mode at its own wavevectors.", "The remaining notes are on the crystal's structure and ground state.", "The crystal comes out as a metal with its U, which suits insulators: a U favours moments, and an order of charges or orbitals that would open a gap can be missed."]}, "run_times": {"this_property": ["Drawing of randomly displaced supercells: 3 s on 4 vCPUs (AMD EPYC).", "r²SCAN+U single point, 96 runs (spin-polarised): from 40 s (45 atoms, 36 k-points) to 4.2 min (75 atoms, 60 k-points) on 16 vCPUs, summing to 2.6 h.", "phono3py and FourPhonon, phonon Boltzmann transport with three-phonon scattering and randomly sampled four-phonon processes, after a fit of force constants to given forces (15 atoms, 686 three-phonon q-points): 6.7 min on 16 vCPUs (AMD EPYC).", "Together these used 43 vCPU-hours."]}}